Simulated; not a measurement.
{"material": "amorphous SiO₂/largely crystalline HfO₂ with an oxide layer of 50% Be and 50% Ti", "family": "dipole layers between amorphous silica and largely crystalline hafnia", "design": {"dopant": "Ti", "codopant": "Be", "share": 50}, "added_cations_1e14_per_cm2": {"Be": 3.63, "Ti": 3.63}, "method": "Learned potentials made this structure. NEP89 quenched the two films, and PET-MAD relaxed them, and then, with every mass set to 25 u, melted the middle of the stack at 5000 K, held it at 3200 K for 4.5 ps, cooled it to 1400 K in 9 ps and then to 100 K, and relaxed it. r²SCAN at 500 eV (PAW, Γ point, dipole correction) then relaxed it for up to 12 steps, towards 0.12 eV/Å. Atoms tagged 0 stayed where the potentials put them, and those tagged 2 moved as one body. The undoped stacks' and crystalline oxides' values were calculated beforehand in the DFT code, with the same PAW files. A threshold shift is the vacuum step of a blank, which is the same stack with a layer of HfO₂, less this stack's.", "check_against_measurements": "This method missed its check: for six elements, differences between mean shifts were 0.32 V off, where 0.25 was allowed and predicting no change gives 0.44. That supports a large change's direction, and not its size. The other quantities are unchecked. No measured shift was compared for Be. Measured with Ti alone, in other stacks: about +0.25 V for 1 nm of its oxide (Maeng et al., Applied Physics Letters 96, 082905, 2010).", "limits": "There is no silicon channel, gate metal or fixed charge, and the layer was put at the interface by hand. The potentials have no explicit long-range electrostatics. PET-MAD's energies favour large dipoles more than r²SCAN's do, so it probably exaggerates differences between layers. The slab's free faces can set its gap. The melt's height is fixed by an assumed volume for each oxide, which the added thickness mostly repeats.", "note": "This is one small glass. Its step scatters from glass to glass by 0.6 to 1.2 V, depending on the layer, so only the mean of many is a prediction. A state's shares are as the DFT code divides it among the atoms, and another division would give other shares.", "zero_of_the_shifts": "The blank only adds HfO₂ to HfO₂, which should shift nothing, yet its vacuum step lies 0.26 ± 0.05 V from that of the stack with no layer, for an unknown cause. So the zero of these shifts is unsure by about that much, and those from the blank were mostly more negative than the measured ones.", "threshold_shift_of_all_cells_V": {"mean": 0.081, "standard_error": 0.068, "cells": 128, "mean_from_the_stack_with_no_layer": 0.345}, "r2SCAN": {"vacuum_step_hafnia_less_silica_eV": -2.635, "slab_gap_eV": 2.603, "highest_filled_state_shares": {"O": 0.95, "Si": 0.04, "Hf": 0.0, "Ti": 0.0, "Be": 0.01}, "lowest_empty_state_shares": {"O": 0.21, "Si": 0.0, "Hf": 0.04, "Ti": 0.74, "Be": 0.0}, "threshold_shift_V": 1.091, "largest_force_left_eV_per_angstrom": 0.092, "dopants": {"Be": {"effective_coordination_number": 3.34, "oxygen_bond_angstrom": 1.598, "share_of_its_oxygens_on_Si": 0.42, "share_of_its_oxygens_on_Hf": 0.58}, "Ti": {"effective_coordination_number": 4.4, "oxygen_bond_angstrom": 1.867, "share_of_its_oxygens_on_Si": 0.41, "share_of_its_oxygens_on_Hf": 0.65}}, "Si_O_Si_bridges": 41, "oxygens_on_one_Si": 15, "O_O_bonds": 0}, "structure_from_the_learned_potentials": {"cell_angstrom": [10.5, 10.5, 28.0], "elements": "O Si Si Si O O O Si O O O O O O O Si O O Si Si O O Si O O Si O O Si O Si O Si O Si O O O Si O O O O O Si Si O O O Si O O O O Si O O Si O O O O O Si O Si O Si Si Si O O O O O Hf O Hf O O Hf Hf Hf Hf Hf O O O Hf O O O O Hf O Hf O O O O O O O O O O O O O Hf O Hf Hf O Hf Hf O O O O Hf Hf O O O Hf O O Hf O Hf Hf Hf O O O Hf O O O O Hf O O O O Ti O Be O O O Be Ti Ti O Ti Be O O O O Be O", "tags": "11101010011010101100010010001110100001111110111101101010100001010011101011112111111121212122222122121222122212212221111121112221112222112212212111111111111111111111", "positions_angstrom": [[1.023, 9.586, 12.805], [5.69, 9.355, 9.935], [2.83, 7.108, 15.665], [6.634, 8.382, 7.31], [8.602, 3.305, 12.654], [3.826, 2.789, 8.625], [6.964, 5.774, 11.073], [9.465, 2.589, 8.078], [0.504, 2.255, 7.614], [8.986, 9.45, 12.371], [0.043, 8.932, 10.344], [0.215, 10.23, 7.572], [4.269, 9.08, 9.311], [9.564, 5.928, 5.891], [5.807, 0.407, 10.452], [0.152, 10.073, 5.936], [9.32, 2.442, 9.677], [5.266, 6.411, 12.95], [8.408, 1.641, 5.641], [4.251, 2.934, 7.086], [5.741, 6.997, 7.312], [5.873, 1.691, 12.777], [5.97, 5.375, 7.233], [7.142, 5.053, 6.169], [6.031, 8.32, 11.166], [5.689, 0.572, 5.903], [8.088, 7.968, 6.767], [10.138, 7.206, 8.201], [3.529, 4.385, 11.703], [2.157, 5.213, 11.8], [6.099, 4.666, 10.24], [8.391, 1.663, 7.276], [2.593, 2.738, 9.68], [6.766, 9.087, 8.752], [2.854, 0.858, 5.949], [1.548, 0.157, 5.277], [4.211, 0.313, 5.233], [2.015, 7.636, 9.205], [0.486, 7.497, 9.545], [8.061, 1.321, 11.429], [4.548, 5.024, 10.626], [10.469, 1.023, 11.792], [4.122, 6.075, 15.608], [4.683, 4.481, 6.786], [10.331, 9.825, 11.661], [8.047, 8.972, 13.592], [7.596, 7.509, 13.073], [6.311, 3.108, 10.615], [3.076, 2.492, 6.024], [8.923, 3.128, 14.223], [1.694, 4.093, 9.492], [6.43, 4.784, 8.669], [0.145, 6.167, 10.467], [9.149, 4.119, 7.682], [6.469, 7.024, 12.019], [2.651, 0.53, 7.559], [6.596, 7.379, 17.294], [9.586, 7.378, 6.668], [9.504, 0.503, 5.243], [8.792, 3.213, 5.242], [6.974, 1.133, 5.053], [1.693, 1.352, 9.678], [6.045, 9.573, 6.398], [6.5, 1.626, 11.232], [5.433, 1.809, 6.94], [8.686, 4.574, 6.188], [0.135, 3.569, 11.463], [9.387, 2.413, 11.354], [0.929, 4.788, 10.782], [1.196, 0.878, 8.193], [5.184, 1.155, 15.56], [10.424, 8.464, 5.77], [8.323, 2.35, 19.313], [1.421, 2.644, 19.182], [0.239, 5.38, 18.348], [9.552, 10.074, 16.455], [10.172, 1.146, 21.132], [3.219, 3.788, 18.886], [4.994, 4.904, 19.3], [8.344, 4.537, 18.016], [4.279, 2.143, 14.016], [10.229, 7.325, 18.604], [3.135, 8.998, 18.747], [6.755, 8.802, 18.734], [6.672, 4.925, 22.521], [9.149, 4.447, 15.213], [4.923, 8.877, 22.885], [4.914, 2.372, 19.24], [4.923, 7.509, 21.415], [6.722, 2.142, 17.339], [3.167, 3.674, 20.935], [6.672, 6.392, 21.126], [10.175, 3.674, 20.938], [10.171, 4.923, 22.524], [3.17, 1.145, 21.13], [1.522, 1.736, 16.767], [4.919, 3.627, 22.885], [1.424, 8.873, 22.887], [6.926, 5.864, 14.932], [10.171, 6.393, 21.13], [4.835, 7.696, 19.261], [1.424, 3.626, 22.897], [1.421, 0.816, 22.947], [8.422, 0.82, 22.946], [2.398, 2.176, 14.902], [8.418, 6.071, 22.944], [6.679, 3.672, 20.938], [4.923, 0.818, 22.939], [5.594, 3.481, 14.98], [4.922, 2.259, 21.414], [6.679, 8.922, 20.932], [10.05, 3.438, 18.676], [1.421, 7.508, 21.412], [1.42, 6.07, 22.945], [8.422, 7.51, 21.413], [1.161, 1.056, 13.692], [9.799, 1.497, 17.441], [0.086, 8.918, 17.521], [9.345, 6.65, 16.743], [1.586, 7.772, 19.326], [10.172, 10.17, 22.518], [4.719, 1.196, 17.526], [2.715, 0.242, 17.771], [3.338, 2.658, 17.215], [3.173, 6.394, 21.13], [6.674, 10.173, 22.517], [10.174, 8.922, 20.931], [6.08, 4.861, 17.14], [6.624, 3.708, 18.773], [8.387, 7.659, 19.315], [1.421, 2.261, 21.421], [8.424, 2.263, 21.419], [3.171, 10.17, 22.517], [8.427, 3.628, 22.896], [2.925, 5.405, 17.92], [3.187, 0.498, 13.173], [3.171, 4.922, 22.522], [6.675, 1.144, 21.127], [5.088, 10.012, 18.513], [4.923, 6.07, 22.947], [8.425, 8.876, 22.888], [4.707, 6.241, 17.786], [3.171, 8.922, 20.93], [3.279, 7.883, 17.06], [4.088, 4.086, 13.202], [10.311, 2.324, 14.277], [0.065, 5.257, 16.301], [0.796, 0.224, 15.506], [6.986, 1.025, 13.728], [3.208, 2.838, 11.203], [6.894, 10.046, 13.791], [8.903, 8.967, 14.981], [8.156, 1.354, 18.022], [5.296, 5.27, 14.385], [2.862, 9.137, 12.937], [7.895, 10.247, 17.84], [7.597, 5.881, 16.572], [6.473, 2.361, 15.721], [7.754, 2.035, 14.784], [3.144, 8.334, 11.492], [1.427, 6.288, 15.672], [0.631, 3.562, 16.813], [3.153, 8.3, 9.899], [2.911, 8.139, 14.458]]}, "structure_after_r2SCAN": {"cell_angstrom": [10.5, 10.5, 28.0], "elements": "O Si Si Si O O O Si O O O O O O O Si O O Si Si O O Si O O Si O O Si O Si O Si O Si O O O Si O O O O O Si Si O O O Si O O O O Si O O Si O O O O O Si O Si O Si Si Si O O O O O Hf O Hf O O Hf Hf Hf Hf Hf O O O Hf O O O O Hf O Hf O O O O O O O O O O O O O Hf O Hf Hf O Hf Hf O O O O Hf Hf O O O Hf O O Hf O Hf Hf Hf O O O Hf O O O O Hf O O O O Ti O Be O O O Be Ti Ti O Ti Be O O O O Be O", "tags": "11101010011010101100010010001110100001111110111101101010100001010011101011112111111121212122222122121222122212212221111121112221112222112212212111111111111111111111", "positions_angstrom": [[1.054, 9.442, 12.777], [5.693, 9.267, 9.947], [2.897, 6.865, 15.648], [6.634, 8.382, 7.31], [8.637, 3.184, 12.659], [3.826, 2.789, 8.625], [6.993, 5.648, 11.08], [9.465, 2.589, 8.078], [0.504, 2.255, 7.614], [9.027, 9.288, 12.308], [0.135, 8.839, 10.306], [0.215, 10.23, 7.572], [4.262, 8.992, 9.35], [9.564, 5.928, 5.891], [5.802, 0.315, 10.464], [0.152, 10.073, 5.936], [9.319, 2.412, 9.677], [5.317, 6.271, 12.972], [8.408, 1.641, 5.641], [4.251, 2.934, 7.086], [5.741, 6.997, 7.312], [5.914, 1.568, 12.751], [5.97, 5.375, 7.233], [7.142, 5.053, 6.169], [6.057, 8.199, 11.158], [5.689, 0.572, 5.903], [8.088, 7.968, 6.767], [10.138, 7.206, 8.201], [3.545, 4.268, 11.725], [2.173, 5.095, 11.858], [6.111, 4.575, 10.228], [8.391, 1.663, 7.276], [2.61, 2.683, 9.684], [6.766, 9.087, 8.752], [2.854, 0.858, 5.949], [1.548, 0.157, 5.277], [4.211, 0.313, 5.233], [2.068, 7.452, 9.208], [0.53, 7.386, 9.524], [8.089, 1.217, 11.416], [4.566, 4.917, 10.658], [10.496, 0.896, 11.766], [4.194, 5.841, 15.596], [4.683, 4.481, 6.786], [10.374, 9.705, 11.621], [8.1, 8.818, 13.539], [7.638, 7.349, 13.061], [6.344, 3.012, 10.578], [3.076, 2.492, 6.024], [8.955, 2.929, 14.213], [1.721, 4.041, 9.525], [6.43, 4.784, 8.669], [0.166, 6.077, 10.475], [9.149, 4.119, 7.682], [6.495, 6.899, 12.01], [2.651, 0.53, 7.559], [6.66, 7.097, 17.271], [9.586, 7.378, 6.668], [9.504, 0.503, 5.243], [8.792, 3.213, 5.242], [6.974, 1.133, 5.053], [1.694, 1.312, 9.682], [6.045, 9.573, 6.398], [6.528, 1.532, 11.202], [5.433, 1.809, 6.94], [8.686, 4.574, 6.188], [0.17, 3.463, 11.484], [9.419, 2.314, 11.342], [0.948, 4.704, 10.815], [1.196, 0.878, 8.193], [5.229, 0.937, 15.517], [10.424, 8.464, 5.77], [8.382, 2.034, 19.292], [1.487, 2.341, 19.162], [0.298, 5.093, 18.345], [9.63, 9.823, 16.432], [10.236, 0.824, 21.111], [3.293, 3.48, 18.865], [5.06, 4.599, 19.281], [8.414, 4.253, 18.034], [4.318, 1.961, 13.996], [10.296, 7.051, 18.589], [3.209, 8.714, 18.728], [6.827, 8.502, 18.695], [6.736, 4.603, 22.499], [9.187, 4.213, 15.244], [4.987, 8.555, 22.864], [4.987, 2.052, 19.219], [4.987, 7.187, 21.393], [6.792, 1.86, 17.302], [3.231, 3.352, 20.914], [6.735, 6.071, 21.105], [10.239, 3.352, 20.916], [10.235, 4.601, 22.502], [3.233, 0.823, 21.108], [1.606, 1.48, 16.739], [4.982, 3.306, 22.864], [1.488, 8.552, 22.865], [7.003, 5.619, 14.921], [10.234, 6.071, 21.109], [4.897, 7.392, 19.25], [1.487, 3.305, 22.876], [1.484, 0.494, 22.926], [8.485, 0.498, 22.925], [2.431, 1.992, 14.881], [8.482, 5.75, 22.923], [6.742, 3.35, 20.916], [4.986, 0.496, 22.918], [5.634, 3.273, 14.977], [4.986, 1.937, 21.392], [6.743, 8.6, 20.91], [10.112, 3.15, 18.649], [1.485, 7.186, 21.391], [1.484, 5.748, 22.923], [8.486, 7.188, 21.391], [1.202, 0.88, 13.664], [9.845, 1.232, 17.416], [0.135, 8.639, 17.492], [9.42, 6.378, 16.748], [1.65, 7.487, 19.311], [10.235, 9.848, 22.496], [4.797, 0.895, 17.484], [2.79, -0.043, 17.745], [3.427, 2.369, 17.194], [3.237, 6.072, 21.109], [6.738, 9.852, 22.495], [10.238, 8.601, 20.909], [6.161, 4.583, 17.13], [6.695, 3.407, 18.745], [8.448, 7.36, 19.302], [1.485, 1.939, 21.4], [8.487, 1.941, 21.398], [3.234, 9.848, 22.495], [8.49, 3.306, 22.875], [2.993, 5.094, 17.902], [3.238, 0.292, 13.179], [3.234, 4.601, 22.5], [6.739, 0.823, 21.106], [5.155, 9.702, 18.464], [4.987, 5.748, 22.926], [8.489, 8.555, 22.866], [4.765, 5.944, 17.774], [3.235, 8.6, 20.908], [3.336, 7.604, 17.058], [4.123, 3.924, 13.209], [10.335, 2.114, 14.265], [0.14, 4.993, 16.291], [0.852, 0.01, 15.475], [7.043, 0.866, 13.65], [3.228, 2.73, 11.21], [6.945, 9.888, 13.74], [8.965, 8.798, 14.921], [8.223, 1.068, 17.989], [5.358, 5.061, 14.353], [2.882, 8.938, 12.94], [7.958, 9.965, 17.822], [7.672, 5.591, 16.554], [6.502, 2.12, 15.686], [7.785, 1.838, 14.743], [3.182, 8.137, 11.501], [1.504, 6.029, 15.664], [0.686, 3.289, 16.805], [3.186, 8.138, 9.901], [2.943, 7.924, 14.464]]}, "run_times": ["melt and quench of 2 cells with the learned potential PET-MAD, 64 runs (164 atoms): 2,217 to 6,527 s each on 4 vCPUs (AMD EPYC, Intel Xeon).", "r²SCAN relaxation, 128 runs (164 atoms): 104 to 839 s each on 16 vCPUs (AMD EPYC, Intel Xeon).", "HSE06 single point, 4 runs (164 atoms): 380 to 562 s each on 16 vCPUs (AMD EPYC)."]}